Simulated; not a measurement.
{"formula": "RbMnScTe3", "space_group": "Cmcm", "property": "magnetic ground state among collinear orders", "method": {"name": "r²SCAN+rVV10", "program": "dft", "known_error": "On insulators without a U in our tests, it told rightly whether a magnet has a net moment or is an antiferromagnet in 124 of 135, missed measured ordered moments by 0.4 μB on average, and gave an order to 9 of 22 that really have none. Its competing phases and elements may have used any of our builds. Put on one zero, their energies agreed within 0.13 meV per atom in nine of ten, but about one magnetic run in fifty ended in another state."}, "notes": ["The moments are spins alone, and a site's is that within a sphere whose radius is about 0.4 of its atom's shortest bond.", "The values with spin–orbit coupling rest on a further run, with no atom moved and the spins started along c. All the others leave it out.", "Without a U, the gap in r²SCAN+rVV10 of a compound with moments on an open d shell can be several times too narrow.", "With spin–orbit coupling a gap in r²SCAN+rVV10 is usually too narrow, so it needn't be nearer the real one than the gap without."], "caution": "Some of these results are doubtful; see the notes after them.", "structure": {"cell": {"a": 4.269, "b": 16.026, "c": 11.262}, "sites": [["Rb", "4c", 0, 0.2513, 0.25], ["Mn", "4c", 0, 0.5384, 0.25], ["Sc", "4a", 0, 0, 0], ["Te", "4c", 0, 0.9354, 0.25], ["Te", "8f", 0, 0.376, 0.5475]], "relaxed_in": "r²SCAN+rVV10", "starting_structure": "a calculated one from the Alexandria database"}, "values": {"magnetic_order": "antiferromagnetic", "kind_of_order_is_decided_in_this_method": true, "net_moment_μB_per_formula_unit": 0.0, "site_moments_μB": {"Mn": [4.19, -4.19]}, "with_spin_orbit": {"sizes_of_spin_moments_μB": {"Mn": 4.18}}, "without_it_on_the_same_k_points": {"sizes_of_spin_moments_μB": {"Mn": 4.18}}, "list_of_orders": [{"order": "the ground state's order (spins opposed in all of the Mn–Mn pairs at 4.30 Å, none at 5.78 Å and half at 8.27 Å)", "energy_meV_per_magnetic_atom": -81}, {"order": "spins opposed in all of the Mn–Mn pairs at 4.30 Å, half at 5.78 Å and half at 8.27 Å", "energy_meV_per_magnetic_atom": -65}, {"order": "spins opposed in none of the Mn–Mn pairs at 4.30 Å, all at 5.78 Å and none at 8.27 Å", "energy_meV_per_magnetic_atom": -55}, {"order": "spins opposed in none of the Mn–Mn pairs at 4.30 Å, all at 5.78 Å and all at 8.27 Å", "energy_meV_per_magnetic_atom": -54}, {"order": "parallel spins", "energy_meV_per_magnetic_atom": 0}]}, "ground_state": {"method": "r²SCAN+rVV10", "program": "dft", "energy_above_hull_meV_per_atom": 0}, "notes_on_the_results": {"notes": ["By their coarse meshes of k-points, the list's energies can be several meV off.", "Spins are opposed in all of the Mn–Mn pairs at 4.27 Å and in none at 5.76 Å. The spins form alternating (110) layers, 4.1 Å apart.", "This is the lowest state found from nine collinear starts. The list's distances and energies, per Mn, are from rougher runs with fewer k-points, on the structure relaxed from parallel spins. With the two compared states relaxed and with the full k-points, this state lies 84 meV per Mn below parallel spins. The list leaves out further states, from −49 up.", "The ground state's band edges weren't searched for again with spin–orbit coupling, so its gap with that may be too wide."]}}